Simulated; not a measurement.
{"formula": "HfTi3O8", "space_group": "P-1", "property": "point defect", "of": {"defect": "O vacancy", "site": ["O", "2i", 0.4231, 0.6312, 0.6524]}, "method": {"name": "DD-RSH-CAM supercell at one k-point, with the atoms held where r²SCAN left them after a search in PBEsol, and corrected for its size", "program": "VASP 6.6.1, with our DFT code for the band gap and the permittivities, and pydefect 0.10.1 for the correction", "known_error": "Seven anion vacancies' levels were 0.2 eV from measured ones on average."}, "notes": ["Charges from +2 to 0 were calculated, in a supercell of 96 atoms whose images lie 10.3 Å apart. There, at one mean-value k-point, away from Γ, VASP relaxed seven defect structures with PBEsol, and then, with r²SCAN, the best at each charge that the defect held. A relaxation stops, often at its first step in the second functional, once it is predicted to gain under 4 meV more in the first or 8 meV in the second, and that gain is counted. One that runs out of steps may have up to 50 meV left. The size correction (after Kumagai and Oba) uses a static permittivity of 20 to 37 by axis. Of three sites it is on the one that is lowest at a charge of +2, by 0.03 and 0.05 eV in PBEsol. Its other charges were started only there, and on another site its levels may differ. Of the eight sites that O has, only three were calculated.", "VASP then ran DD-RSH-CAM on three of the defect's structures and on the perfect cell, with the atoms held. Those are the states that were stable in r²SCAN or might become so, and the hybrid hasn't tested any other charge. The valence-band top is the perfect cell's highest level, moved by r²SCAN's step from its k-point to the true top, and the gap of 4.9 eV is DD-RSH-CAM's by our DFT code. These values leave out spin–orbit coupling, which hardly changes the ground state's gap. DD-RSH-CAM's share of exact exchange falls from 100% at short range to 16% at long range, which is the inverse of the crystal's electronic permittivity, and is half way between at 0.3 Å. Where a band edge is made of d levels whose shell isn't full, DD-RSH-CAM's gap can be far too wide: by 1 to 3 eV in the monoxides from MnO to NiO (Liu et al., 2020, J. Phys.: Condens. Matter 32, 015502). In our tests it is 0.7 eV too wide in TiO₂, whose shell is empty, and in LiCoO₂, whose cobalt has no moment, it is 6.5 eV where HSE06 gives 4.2.", "The remaining notes are on the crystal's structure and ground state.", "The gap in r²SCAN is typically 20 to 30% too narrow, by our tests."], "caution": "Some of these results are doubtful; see the notes after them.", "values": {"host_band_gap_eV": 4.87, "stable_charges": [2, 1, 0], "further_charges_may_be_stable": true, "transition_levels": [{"charges": "+2/+1", "above_valence_band_eV": 3.56, "below_conduction_band_eV": 1.3}, {"charges": "+1/0", "above_valence_band_eV": null, "below_conduction_band_eV": null}]}, "structure": {"cell": {"a": 4.891, "b": 5.16, "c": 9.853, "alpha": 91.16, "beta": 90.99, "gamma": 99.23}, "sites": [["Hf", "2i", 0.2148, 0.2923, 0.228], ["Ti", "2i", 0.2172, 0.2761, 0.7245], ["Ti", "2i", 0.2349, 0.7904, 0.5234], ["Ti", "2i", 0.2372, 0.7901, 0.0265], ["O", "2i", 0.0377, 0.0412, 0.3764], ["O", "2i", 0.0461, 0.0427, 0.8702], ["O", "2i", 0.0598, 0.5562, 0.3781], ["O", "2i", 0.0687, 0.5327, 0.881], ["O", "2i", 0.4231, 0.6312, 0.6524], ["O", "2i", 0.4411, 0.1368, 0.5934], ["O", "2i", 0.4409, 0.6567, 0.1605], ["O", "2i", 0.4441, 0.1448, 0.0863]], "relaxed_in": "r²SCAN", "starting_structure": "an ordered model of a disordered alloy, made by putting other elements into a structure from the Materials Project or the Crystallography Open Database and relaxing it with the learned potential PET-OMat"}, "ground_state": {"method": "r²SCAN", "program": "our DFT code", "energy_above_hull_meV_per_atom": 50, "magnetic_order": "none"}, "notes_on_the_results": {"notes": ["As the Fermi level rises through the gap, the defect's charge goes from +2 to +1, then 0. (+2/+1) lies 3.56 eV above the valence-band top and 1.30 eV below the conduction-band bottom. (+1/0) isn't settled: at a charge of 0, a further electron may well be held like the one before it, but this method can't show by how much. It isn't known whether the defect can turn negative.", "Counting from the valence-band top, the study from r²SCAN's energies, in HSE06's gap of 4.1 eV, has (+2/+1) at 3.16 eV; (+1/0) not settled. That puts (+2/+1) 0.90 eV below HSE06's conduction-band bottom.", "At a charge of +2, its 2 nearest Ti (at first 1.84 to 2.09 Å away) move about 0.25 Å outwards, and its nearest Hf (at first 2.09 Å away) moves about 0.15 Å outwards. At a charge of +1, with one unpaired electron and 87% of the atoms' spin on one Ti, its 2 nearest Ti (at first 1.84 to 2.09 Å away) move about 0.2 Å outwards, and its nearest Hf (at first 2.09 Å away) moves about 0.15 Å outwards.", "At a charge of +1, DD-RSH-CAM leaves a force of 1.8 eV/Å, net of any in the perfect cell, on an atom, so that state might gain up to some tenths of an eV by relaxing.", "These further numbers aren't settled. By DD-RSH-CAM's own states, at +2, +1 and 0, (+1/0) lies 0.03 eV inside the conduction band. The energy of so spread an electron depends on the cell. At its one k-point, the perfect crystal's lowest empty level lies 0.00 eV above the conduction-band bottom, and the electron gains up to 0.29 eV by exchange with itself."]}, "run_times": {"this_property": ["Our DFT code, r²SCAN DFPT permittivity and Born charges with their ground state (24 atoms, 64 k-points, 64-point k-mesh for the density and further k-points of its own for the field's response): 26 s on 16 vCPUs (AMD EPYC).", "Our DFT code, RPA@r²SCAN dielectric matrix at one q-point with its ground state (24 atoms, 4 k-points, 1,023 empty bands, 150 eV screening cutoff): 27 s on 16 vCPUs (AMD EPYC).", "Our DFT code, DD-RSH-CAM single point (24 atoms, 50 k-points): 3.0 min on 16 vCPUs (AMD EPYC).", "Our DFT code, DD-RSH-CAM's screened stand-in single point with band energies (24 atoms, 50 k-points, bands at 5 k-points): 4.3 min on 16 vCPUs (AMD EPYC).", "Our DFT code, r²SCAN single point (24 atoms, 40 k-points): 13 s on 4 vCPUs (AMD EPYC).", "Our DFT code, HSE06 single point with band energies (24 atoms, 50 k-points, bands at 5 k-points): 3.5 min on 16 vCPUs (AMD EPYC).", "Our DFT code, r²SCAN single point with band energies (24 atoms, 96 k-points, bands at 4 k-points): 9 s on 16 vCPUs (AMD EPYC).", "Our DFT code, r²SCAN DFPT Γ-point phonons, permittivity and Born charges with their ground state (24 atoms, 64 k-points, 64-point k-mesh for the density and further k-points of its own for the field's response): 1.7 min on 16 vCPUs (AMD EPYC).", "pydefect, finite-size charge corrections, 9 runs: 2 to 3 s each on 4 vCPUs, summing to 19 s.", "Its runs, timed or not, include those on the perfect crystal, and the semilocal search for the defect's structures."]}}